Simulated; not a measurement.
{"formula": "BaThAs2", "space_group": "R-3m", "property": "relaxed structure and formation energy", "method": {"name": "r²SCAN+rVV10", "program": "our DFT code"}, "notes": ["A learned potential took the relaxation's first steps, and DFT finished it. No distortion of lower symmetry was looked for, except any that an order of spins or orbitals brings, so the crystal may be unstable against one.", "The values with spin–orbit coupling rest on a further run, with no atom moved. All the others leave it out. In our tests on ThN and ThTe, the coupling raised the formation energy by 0.01 eV per atom in our DFT code, but by 0.06 and 0.03 in VASP.", "The hull is built from a list of measured and predicted phases of these elements, in the same method. Most of those were relaxed by a learned potential and then loosely by DFT, which in a few left the potential's cell as it was.", "In our tests the cohesive energies of Th to Cm missed by up to 1 eV per atom.", "The formation energy is relative to bcc Ba, fcc Th and grey As.", "Our list of phases has no other structure of this formula, so none was compared.", "Thorium has no stable isotope, so this crystal is radioactive.", "With spin–orbit coupling a gap in r²SCAN+rVV10 is usually too narrow, so it needn't be nearer the real one than the gap without."], "caution": "Some of these results are doubtful; see the notes after them.", "values": {"formation_energy_eV_per_atom": -1.588, "energy_above_hull_meV_per_atom": 0, "cohesive_energy_eV_per_atom": 5.26, "band_gap_eV": 0.54, "gap_is_direct": false, "least_direct_gap_eV": 0.73, "density_g_per_cm3": 6.81, "volume_Å3_per_atom": 31.64, "magnetic_order": "none", "formation_energy_with_spin_orbit_eV_per_atom": -1.59, "band_gap_with_spin_orbit_eV": 0.42, "least_direct_gap_with_spin_orbit_eV": 0.56, "dimensions_of_bonding": 3, "is_polar": false, "nearest_neighbours_Å": {"Th–As": 3.01, "Ba–As": 3.33}, "neighbours": {"Ba": "6 As at 3.33 Å [BaAs₆ octahedron, angles 83 to 97°]", "Th": "6 As at 3.01 Å [ThAs₆ octahedron, angles 86 to 94°]", "As": "3 Th at 3.01 Å and 3 Ba at 3.33 Å"}, "lowest_mixture_of_other_formulas": [{"formula": "Ba5As4", "space_group": "Cmce", "share_of_atoms": 0.375, "formation_energy_eV_per_atom": -1.375, "structure_is_by_analogy": true}, {"formula": "BaTh3As4", "space_group": "P6_3/mmc", "share_of_atoms": 0.333, "formation_energy_eV_per_atom": -1.588, "structure_is_from": "Alexandria"}, {"formula": "Th3As4", "space_group": "I-43d", "share_of_atoms": 0.292, "formation_energy_eV_per_atom": -1.566, "structure_is_from": "the Materials Project"}], "energy_above_that_mixture_meV_per_atom": -86}, "structure": {"cell": {"a": 4.411, "c": 22.535}, "sites": [["Ba", "3a", 0, 0, 0], ["Th", "3b", 0, 0, 0.5], ["As", "6c", 0, 0, 0.2379]], "relaxed_in": "r²SCAN+rVV10", "before_relaxation": {"source": "a calculated one from the Open Quantum Materials Database", "space_group": "R-3m", "cell": {"a": 4.436, "c": 22.667}, "sites": [["Ba", "3a", 0, 0, 0], ["Th", "3b", 0, 0, 0.5], ["As", "6c", 0, 0, 0.2373]]}}, "notes_on_the_results": {"notes": ["With a gap as narrow as this crystal's, r²SCAN+rVV10 can put the wrong valley lowest, as it does in Ge.", "Through its 6 As, Ba shares edges with 6 Ba and 6 Th, and corners with 6 Th. Through its 6 As, Th shares edges with 6 Ba and 6 Th, and corners with 6 Ba.", "The relaxed crystal is itself among the listed phases, one from OQMD.", "No moments survive from a start with parallel spins.", "The band gap is indirect, from Γ to the zone-boundary point k = (0, 0.5, 1). The least direct gap lies at the zone-boundary point k = (0, 0.5, 1). Here k is in the reciprocal axes of the conventional cell.", "At its size, the gap in r²SCAN+rVV10 is typically 20 to 40% too narrow, by our tests, and can be under half the real one."], "on_the_method": {"known_error": "On compounds with a large volume per atom in our tests, it missed measured formation enthalpies by 0.06 eV per atom and volumes by 1.7% on average. Its competing phases and elements may have used any of our builds. Put on one zero, their energies agreed within 0.13 meV per atom in nine of ten, but about one magnetic run in fifty ended in another state."}}, "run_times": {"relaxation_and_ground_state": ["The learned potential PET-MAD, first guess at the structure, which DFT may not use (4 atoms): 13 s on 4 vCPUs (Intel Xeon).", "Our DFT code, r²SCAN+rVV10 single point, 4 runs (4 atoms): from 5 s (108 k-points) to 9 s (392 k-points) on 4 vCPUs (Intel Xeon), summing to 29 s.", "Our DFT code, r²SCAN+rVV10 relaxation (4 atoms, 196 k-points, 5 steps): 11 s on 4 vCPUs (Intel Xeon).", "Our DFT code, r²SCAN+rVV10 single point with band energies, 2 runs (4 atoms, 196 k-points): 5 s (bands at 8 k-points) and 11 s (bands at 99 k-points) on 4 vCPUs.", "Our DFT code, r²SCAN+rVV10+SOC single point with band energies (4 atoms, 108 k-points, bands at 9 k-points): 10 s on 4 vCPUs (Intel Xeon).", "Our DFT code, r²SCAN+rVV10+SOC single point with band energies (4 atoms, 108 k-points, with a search for the band edges over many further k-points): 6 s on 16 vCPUs (AMD EPYC).", "Together these used 6.9 vCPU-minutes."]}}